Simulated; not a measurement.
{"series": "Exchange of hydroxide, oxide or water for HF, to give Ta(V) with n × fluoride, at a net charge of −1", "what_changes": "the number of ligands, n", "about": "These values are gathered from the members' own records, and the series may have further members that aren't given here. A pair of members is compared in the methods that have both. The methods disagree on it if two put it in opposite orders, each by more than any stated margin, and it's otherwise too close to tell if one is within that margin. Signs are counted likewise. A percentage is null where the mean size is within the margin. Agreement between methods doesn't show that they're right.", "quantities": [{"quantity": "log₁₀ K of exchange, with 12 outer waters", "methods_and_checks": ["Single points in def2-TZVPD and SMD water, with any CCSD(T) in a local approximation (DLPNO) and near its basis limit, on B3LYP-D4's structures and vibrations of the lowest forms that a learned potential proposed, at 25 °C. Any CCSD(T) has ωB97M-V's outer waters. All methods share their arrangements, which scatter by about 6 kJ/mol a solute, so small differences between members may be chance. We found too few measured constants of this sort to check it. As a rough guide, this is the check of our binding constants. Against 553 binding constants that were measured, or follow from measured constants, ωB97M-V's values with 12 outer waters were 2.5 powers of ten off on average (50% of their mean size), with a mean error of +1.8.", "The local approximation can err more for a metal's oxo ions than for other species. On seven such reactions it was within 0.04 eV of canonical CCSD(T) for four, and off by 1.0, 2.2 and 2.3 powers of ten for the rest, the last being for HMnO₄'s pKa with no outer waters, which it puts at −2.0 against the canonical −4.3 (about 50% off)."], "members": [{"member": "n = 1", "note": "[TaO(OH)₄(H₂O)]⁻ + HF ⇌ [TaF(OH)₅]⁻ + H₂O.", "ωB97M-V": 7.1, "r²SCAN-D4": 6.4}, {"member": "n = 2", "note": "[TaF(OH)₅]⁻ + HF ⇌ [TaOF₂(OH)₂(H₂O)]⁻ + H₂O.", "ωB97M-V": 9.0, "PBE0-D3(BJ)": 9.1, "r²SCAN-D4": 7.6}, {"member": "n = 3", "note": "[TaOF₂(OH)₂(H₂O)]⁻ + HF ⇌ [TaOF₃(OH)(H₂O)]⁻ + H₂O.", "ωB97M-V": 6.5, "PBE0-D3(BJ)": 4.8, "r²SCAN-D4": 5.0, "CCSD(T)": 6.4}, {"member": "n = 4", "note": "[TaOF₃(OH)(H₂O)]⁻ + HF ⇌ [TaF₄(OH)₂]⁻ + H₂O.", "ωB97M-V": 4.2, "PBE0-D3(BJ)": 4.2, "r²SCAN-D4": 3.3, "CCSD(T)": 0.0}, {"member": "n = 5", "note": "[TaF₄(OH)₂]⁻ + HF ⇌ [TaF₅(OH)]⁻ + H₂O.", "ωB97M-V": 3.5, "PBE0-D3(BJ)": 3.5, "r²SCAN-D4": 2.7, "CCSD(T)": 3.4}, {"member": "n = 6", "note": "[TaF₅(OH)]⁻ + HF ⇌ [TaF₆]⁻ + H₂O.", "ωB97M-V": 1.2, "PBE0-D3(BJ)": 0.3, "r²SCAN-D4": -0.4, "CCSD(T)": 1.3}]}, {"quantity": "log₁₀ K of exchange, with no outer waters", "methods_and_checks": ["Single points in def2-TZVPD and SMD water, with any CCSD(T) in a local approximation (DLPNO) and near its basis limit, on B3LYP-D4's structures and vibrations of the lowest forms that a learned potential proposed, at 25 °C. Each species' form was chosen by ωB97M-V, allowing for outer waters, and so needn't be its lowest without them, or in another method. We found too few measured constants of this sort to check it. As a rough guide, this is the check of our binding constants. Against 553 binding constants that were measured, or follow from measured constants, ωB97M-V's values with no outer waters were 9.3 powers of ten off on average (185% of their mean size), with a mean error of +9.3.", "The local approximation can err more for a metal's oxo ions than for other species. On seven such reactions it was within 0.04 eV of canonical CCSD(T) for four, and off by 1.0, 2.2 and 2.3 powers of ten for the rest, the last being for HMnO₄'s pKa with no outer waters, which it puts at −2.0 against the canonical −4.3 (about 50% off)."], "members": [{"member": "n = 1", "note": "[TaO(OH)₄(H₂O)]⁻ + HF ⇌ [TaF(OH)₅]⁻ + H₂O.", "ωB97M-V": 12.0, "PBE0-D3(BJ)": 11.4, "LC-ωPBE-D3(BJ)": 12.7}, {"member": "n = 2", "note": "[TaF(OH)₅]⁻ + HF ⇌ [TaOF₂(OH)₂(H₂O)]⁻ + H₂O.", "ωB97M-V": 10.5, "PBE0-D3(BJ)": 10.6, "r²SCAN-D4": 10.7, "LC-ωPBE-D3(BJ)": 10.5}, {"member": "n = 3", "note": "[TaOF₂(OH)₂(H₂O)]⁻ + HF ⇌ [TaOF₃(OH)(H₂O)]⁻ + H₂O.", "ωB97M-V": 9.8, "PBE0-D3(BJ)": 9.7, "r²SCAN-D4": 10.4, "LC-ωPBE-D3(BJ)": 10.2, "CCSD(T)": 9.7}, {"member": "n = 4", "note": "[TaOF₃(OH)(H₂O)]⁻ + HF ⇌ [TaF₄(OH)₂]⁻ + H₂O.", "ωB97M-V": 10.4, "PBE0-D3(BJ)": 9.9, "r²SCAN-D4": 10.9, "LC-ωPBE-D3(BJ)": 11.3}, {"member": "n = 5", "note": "[TaF₄(OH)₂]⁻ + HF ⇌ [TaF₅(OH)]⁻ + H₂O.", "ωB97M-V": 7.8, "PBE0-D3(BJ)": 7.7, "r²SCAN-D4": 8.3, "LC-ωPBE-D3(BJ)": 8.3, "CCSD(T)": 7.7}, {"member": "n = 6", "note": "[TaF₅(OH)]⁻ + HF ⇌ [TaF₆]⁻ + H₂O.", "ωB97M-V": 7.5, "PBE0-D3(BJ)": 7.3, "r²SCAN-D4": 8.2, "LC-ωPBE-D3(BJ)": 7.8, "CCSD(T)": 7.5}]}, {"quantity": "the product's shortest bond from the centre to that ligand, in Å", "methods_and_checks": ["B3LYP-D4 in C-PCM water, with no outer waters. Each species' form was chosen by ωB97M-V, allowing for outer waters, and so needn't be its lowest without them, or in another method."], "members": [{"member": "n = 1", "note": "In [TaF(OH)₅]⁻.", "B3LYP-D4": 1.981}, {"member": "n = 2", "note": "In [TaOF₂(OH)₂(H₂O)]⁻.", "B3LYP-D4": 1.994}, {"member": "n = 3", "note": "In [TaOF₃(OH)(H₂O)]⁻.", "B3LYP-D4": 1.967}, {"member": "n = 4", "note": "In [TaF₄(OH)₂]⁻.", "B3LYP-D4": 1.951}, {"member": "n = 5", "note": "In [TaF₅(OH)]⁻.", "B3LYP-D4": 1.941}, {"member": "n = 6", "note": "In [TaF₆]⁻.", "B3LYP-D4": 1.926}]}]}